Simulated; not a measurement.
{"kind": "a ferroelectric domain wall's energy and its barrier to moving", "material": "InN", "phase": "wurtzite (P6₃mc), whose non-polar parent has flat hexagonal layers. That phase is assumed, and needn't be the stable one, nor switch in practice", "condition": "a bulk crystal strained across its polar axis, by +2% in both directions, with c relaxed, as in a film", "wall": "180° wall on (11-20), the armchair inversion boundary", "method": "Plane-wave PAW DFT at 0 K, with no applied field and no zero-point energy, in our DFT code, whose builds are named with the runs below. The main method is r²SCAN+rVV10, on whose forces the structures were relaxed. The periodic cell has 60 sites and two walls, and is 27 Å long. Its first two vectors are the single domain's, and its third was free, under that domain's own stress, so that the energies are enthalpies. The two domains were joined at a plane and relaxed, from 3 starts. The learned potential PET-MAD then relaxed 15 shaken or shifted copies of one wall, and found no other low form that passed our tests. The step is a climbing elastic band of 7 images, on which one wall moves by 1.80 Å to its next like place, everywhere at once. PET-MAD relaxed 4 starting paths, and DFT 2 of them, with steps that the potential proposed. All that was done again in r²SCAN and PBEsol, each from its own relaxed crystal. The values in LDA and HSE06 are single points on the main method's structures, stretched to each one's own lattice, which tend to agree better than separate relaxations would. Our DFT code's energies are on a 3×3×1 k-mesh through Γ, where the relaxations had it shifted, at a cutoff of 540 eV (510 in HSE06). Its search for lower electronic states was on for each of those points. They began as closed shells, and all of the main method's were also tested with spin. A real wall moves far more easily, by small nuclei and with the help of heat.", "numerical_checks": "In a few early wurtzites and PbTiO₃, VASP's wall energies and barriers on the same structures lay within 3% of these. In 19 walls a search three times as wide changed no energy by over 0.1%, and lowered no barrier by over 3.4 mJ/m² (7%). In short cells of 17 wurtzites and PbTiO₃ the RPA's wall energies lay 3 to 14% over r²SCAN's, and its barriers within 9%. In AgI, CuI and CuBr its energies were 25 to 290% higher, and its barriers up to 41%. In nine fluorites its energies lay within 3%, but for the Pbca wall's, which were about 10 mJ/m² (35 to 71%) lower, and its barriers were up to 54% higher. In longer cells GaN's values moved by under 1%, and the energy and barrier of PbTiO₃'s 90° wall by 1.5 and 11%.", "series": ["The 180° wall on (11-20), the armchair inversion boundary, in bulk InN that is strained across its polar axis, changing the biaxial strain"], "lab_check": "No measured barrier or binding energy was found, nor any directly measured wall energy, so those are unchecked. The main method met five of six marks on walls' structure and gap, which were set beforehand. At GaN's (10-10) wall one domain's Ga layers lie 7.5 pm along c from the other's N layers, against a measured 8 ± 1 (7% less), and the wall expands by 4.7 pm, against 0 ± 4, which is the miss (1.7% of the planes' spacing; Labat et al., doi:10.1021/acsnano.5b03857). That plane is lower than (11-20), as is seen. The gap there is unchanged within 0.4%, where luminescence suggests a fall of 0.55% (arXiv:1607.04036). That met its mark only barely, so small changes of a gap shouldn't be trusted. In GaN with 31% Sc, the steps between facing columns are 2% larger for the metals, and 15% smaller for N, than those imaged in a film that its authors modelled at that share (arXiv:2312.08645).", "doubts": ["Some of these results are doubtful; see the notes after them."], "wall_energy_mJ_per_m2": {"r²SCAN+rVV10": 230.8, "r²SCAN": 213.8, "PBEsol": 209.8, "LDA": 230.7, "HSE06": 208.0}, "barrier_to_one_step_mJ_per_m2": {"r²SCAN+rVV10": 160.0, "r²SCAN": 161.3, "PBEsol": 158.6, "LDA": 168.2, "HSE06": 167.4}, "agreement": "The methods agree on the sign of the wall's energy, and span 10% of the largest value. The methods agree on the sign of the barrier, and span 6% of the largest value.", "frame": "The wall lies in the xy plane, with the domain A above it and B below, and a step moves it upwards, so that B grows. From the non-polar parent, A's cations are shifted against its anions towards +x, and B's towards −x, and at a 90° wall both towards +z as well. A row is a line of atoms along x.", "in_r²SCAN+rVV10": {"single_domain": {"lattice_Å": {"a": 3.608, "c": 5.608}, "tensile_stress_GPa": {"a": 4.9, "c": 0.0}}, "expansion_across_the_wall_pm": 7, "offset_of_A's_cation_lattice_from_B's_along_x_and_y_pm": [63, 0], "rows_across_the_wall": {"columns": "element, height above the wall (Å), shift along x (Å) from the middle of its three anions in the basal plane and the two along c", "rows": ["In -6.3 -0.629", "In -6.3 -0.629", "In -4.5 -0.631", "In -4.5 -0.631", "In -2.7 -0.629", "In -2.7 -0.629", "In -0.9 -0.471", "In -0.9 -0.471", "In 0.9 0.471", "In 0.9 0.472", "In 2.7 0.629", "In 2.7 0.629", "In 4.5 0.631", "In 4.5 0.631", "In 6.3 0.629", "In 6.3 0.629"]}, "bonds_and_charges": {"about": "An ion's neighbours are the counter-ions within 1.27 times the mean of its three shortest bonds.", "in_a_domain": {"In": {"ions_by_number_of_neighbours": {"4": 2}, "shortest_mean_longest_bond_Å": [2.174, 2.176, 2.177], "least_and_most_Bader_charge": [1.55, 1.55]}, "N": {"least_and_most_Bader_charge": [-1.55, -1.55]}}, "within_2.9_Å_of_the_wall": {"In": {"ions_by_number_of_neighbours": {"4": 8}, "shortest_mean_longest_bond_Å": [2.147, 2.174, 2.216], "least_and_most_Bader_charge": [1.55, 1.56]}, "N": {"least_and_most_Bader_charge": [-1.56, -1.55]}}, "the_same_at_the_top_of_the_step": {"In": {"ions_by_number_of_neighbours": {"4": 6}, "shortest_mean_longest_bond_Å": [2.132, 2.191, 2.675], "least_and_most_Bader_charge": [1.53, 1.56]}, "N": {"least_and_most_Bader_charge": [-1.57, -1.54]}}}, "step": {"wall's_area_in_the_cell_Å2": 35.1, "images'_energies_meV": [0, 124, 349, 304, 349, 277, 131, 17, 0], "share_of_the_step's_dipole_by_formal_charges": [0.0, 0.12, 0.33, 0.46, 0.67, 0.78, 0.88, 0.96, 1.0], "furthest_move": "N, by 0.61 Å", "order": "The cell's 2 moving rows go one after another."}}, "in_r²SCAN": {"lattice_Å": {"a": 3.618, "c": 5.629}, "tensile_stress_GPa": {"a": 4.9, "c": 0.0}}, "in_PBEsol": {"lattice_Å": {"a": 3.608, "c": 5.62}, "tensile_stress_GPa": {"a": 4.7, "c": 0.0}}, "band_edges": {"about": "On the k-mesh, with the potentials lined up in the middles of the domains.", "r²SCAN+rVV10": {"gap_of_a_single_domain_eV": 0.117, "gap_of_the_cell_with_walls_eV": 0.013, "shifts_of_its_valence_and_conduction_edges_eV": [0.08, -0.03]}, "HSE06": {"gap_of_a_single_domain_eV": 0.627, "gap_of_the_cell_with_walls_eV": 0.652, "shifts_of_its_valence_and_conduction_edges_eV": [0.0, 0.02]}}, "structure_in_r²SCAN+rVV10": {"about": "The atoms within 5.5 Å of the plane where the domains were joined, in Å.", "cell": [[5.608, 0.0, 0.0], [0.0, 6.25, 0.0], [0.0, 3.125, 27.205]], "atoms": ["In -0.319 1.982 -4.543", "In 2.485 4.061 -4.543", "N 0.311 4.065 -4.541", "N 3.115 1.978 -4.541", "In -0.319 5.107 -2.734", "In 2.485 0.936 -2.734", "N 0.314 0.935 -2.741", "N 3.118 5.108 -2.741", "In -0.290 1.997 -0.952", "In 2.514 4.046 -0.952", "N 0.298 4.062 -0.946", "N 3.102 1.981 -0.947", "In 0.287 5.123 0.961", "In 3.091 0.921 0.961", "N -0.301 0.937 0.955", "N 2.502 5.107 0.955", "In 0.316 1.983 2.742", "In 3.119 4.061 2.742", "N -0.317 4.061 2.749", "N 2.487 1.983 2.749", "In 0.316 5.107 4.552", "In 3.120 0.937 4.552", "N -0.314 0.940 4.550", "N 2.489 5.104 4.550"]}, "notes_on_the_results": {"doubts": ["In r²SCAN+rVV10 the filled and empty levels of one structure lie only 0.01 eV apart, so its charges may not be where they are named.", "In LDA the filled and empty levels of one structure lie only 0.05 eV apart, so its charges may not be where they are named.", "In r²SCAN the filled and empty levels of one structure lie only 0.01 eV apart, so its charges may not be where they are named.", "In PBEsol the filled and empty levels of one structure lie only 0.05 eV apart, so its charges may not be where they are named."]}, "run_times": ["r²SCAN+rVV10 relaxation of the unit cell in our DFT code, with starts or steps proposed by the learned potential PET-MAD, and its Berry phases, 2 runs (4 atoms): 31 to 42 s each on 8 vCPUs (AMD EPYC).", "r²SCAN+rVV10 relaxations and elastic bands of a clean wall in our DFT code, with starts or steps proposed by the learned potential PET-MAD (60 atoms): 533 s on 16 vCPUs (AMD EPYC).", "r²SCAN+rVV10 single points in our DFT code, with a search for lower electronic states (60 atoms): 547 s on 16 vCPUs (Intel Xeon).", "LDA relaxation of the unit cell in our DFT code, with starts or steps proposed by the learned potential PET-MAD (4 atoms): 38 s on 8 vCPUs (AMD EPYC).", "LDA relaxation of the unit cell in our DFT code, with starts or steps proposed by the learned potential PET-MAD, and its Berry phases (4 atoms): 46 s on 8 vCPUs (AMD EPYC).", "LDA single points in our DFT code, with a search for lower electronic states (60 atoms): 29 s on 16 vCPUs (AMD EPYC).", "HSE06 relaxation of the unit cell in our DFT code, with starts or steps proposed by the learned potential PET-MAD, 2 runs (4 atoms): 29 to 42 s each on 8 vCPUs (AMD EPYC).", "HSE06 single points in our DFT code, with a search for lower electronic states (60 atoms): 25 s on one H200.", "r²SCAN relaxation of the unit cell in our DFT code, with starts or steps proposed by the learned potential PET-MAD, and its Berry phases, 2 runs (4 atoms): 30 to 48 s each on 8 vCPUs (AMD EPYC).", "r²SCAN relaxations and elastic bands of a clean wall in our DFT code, with starts or steps proposed by the learned potential PET-MAD (60 atoms): 477 s on 16 vCPUs (AMD EPYC).", "r²SCAN single points in our DFT code, with a search for lower electronic states (60 atoms): 31 s on 16 vCPUs (AMD EPYC).", "PBEsol relaxation of the unit cell in our DFT code, with starts or steps proposed by the learned potential PET-MAD (4 atoms): 35 s on 8 vCPUs (AMD EPYC).", "PBEsol relaxation of the unit cell in our DFT code, with starts or steps proposed by the learned potential PET-MAD, and its Berry phases (4 atoms): 49 s on 8 vCPUs (AMD EPYC).", "PBEsol relaxations and elastic bands of a clean wall in our DFT code, with starts or steps proposed by the learned potential PET-MAD (60 atoms): 607 s on 16 vCPUs (Intel Xeon).", "PBEsol single points in our DFT code, with a search for lower electronic states (60 atoms): 29 s on 16 vCPUs (AMD EPYC)."]}